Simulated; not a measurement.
{"step": "Ru(Me-amd)2(CO)2* → Ru(CH3NC(CH3)NCH2)(Me-amd)(CO)2* + H*", "covered_by": "Me-amd*, 2 in the cell, or 1.3 a nm²", "abbreviations": {"Me-amd": "N,N'-dimethylacetamidinate, C4H9N2"}, "face": "Ru(0001)", "about": "Part of a network of reactions for the thermal atomic layer deposition of Ru on itself. The slab was cut from the crystal at rev-vdW-DF2's lattice (a = 2.711, c = 4.276 Å), and is 6.4 Å thick, with its lowest 50% of atoms held. In rev-vdW-DF2's tests of this slab with Cl, CO and an adatom, a finer k-mesh than the energies' moved an energy of adsorption by up to 0.01 eV (0.5%), a wider cell (where the site was the same) by 0.01 eV (0.6%), and more held layers by 0.07 eV (3.3%), where the percentages are of those energies' mean size.", "method": "Plane-wave PAW DFT in our DFT code. rev-vdW-DF2 made the structures and vibrations, from starts that learned potentials proposed, and r²SCAN+rVV10, optB88-vdW and RPBE are single points on those structures. optB88-vdW is close kin to rev-vdW-DF2, so their agreement shows little. RPBE has no dispersion, so it binds large fragments too weakly, to the slab and to each other. A star marks what is adsorbed. Energies are electronic, with no zero-point energy unless they say so. PET-MAD ran with D3 dispersion. The slab is Ru100, with its lowest 50 atoms held, in a cell of 1.59 nm² by 27.5 Å, with a dipole correction. Its k-mesh is 2×2 shifted for structures and 3×3 shifted for energies, which are extrapolated from a Gaussian smearing of 0.2 eV. Each energy had a search for lower electronic states. rev-vdW-DF2's also tested for a magnet, and the other methods have spin only where it found one. In a bond or a structure the slab's atoms are marked (s) and the layer's (l), and z is from the slab's highest atom under the layer alone. Atoms count as bonded within 1.22 times the sum of their covalent radii plus 0.1 Å, and hollows of different stacking aren't told apart. Wavenumbers are with the slab held still, so by the reduced mass the stretch of a bond to one of its atoms is too low, by up to about half where that atom is much the lighter. The layer is held still too, so the stretch of a heavy atom's bond to one of its light atoms can be several times too low. The layer's copies are spectators, and whatever the equation names is added to them. Every structure has that same count, which stay whole on the slab but are arranged anew, and its energy is taken against the layer alone, as its own search arranged it, which needn't be the lowest way. What is added can squeeze the spectators into the rest of a small cell, which can cost more than on a wide face at this coverage. Only a metal atom that is added, bare or in a complex, may bond to spectators, and not if one of its ligands is their like. Any other bond to one counts as another species, and so as another step. Whether such a layer would form, or last at a process's temperature, isn't tested here. Each reactant and product is at its lowest found, in a cell of its own with the whole layer. But Ru(Me-amd)2(CO)2* was sought by landing the free molecule, so a lower form may lie behind a barrier. A path may pass through such a form, and the values still count from the given one.", "the_layer_alone_in_rev-vdW-DF2": {"copies_by_their_bonds": {"N to 1 Ru; N to 2 Ru": 2}}, "search": "The learned potential PET-MAD began 18 scans and 40 guesses with the bonds half made, tried tops in 64 further arrangements of the spectators, and refined the lowest. A further search put DFT's top on the clean face among the spectators. Another search began from a low pose of Ru(Me-amd)2(CO)2* that DFT had relaxed. DFT tried only the lowest few paths, and a lower one may exist. Moves between sites, of the spectators too, are taken to be faster than the step.", "known_errors": ["Against 15 barriers of small molecules on Ru, Rh, Ir and NiAl, derived from measurements (three are those of functionals that match molecular beams, one of them RPBE), the mean absolute error was 0.41 eV (46% of the mean size) in rev-vdW-DF2, 0.50 (55%) in r²SCAN+rVV10, 0.35 (39%) in optB88-vdW and 0.16 (18%) in RPBE. On average rev-vdW-DF2 put the 7 from the gas 0.56 eV (77%) too low, the 5 splittings on the surface 0.29 eV (31%) too low and the 3 recombinations 0.28 eV (22%) too high. In rev-vdW-DF2, 29 differences between them of over 0.2 eV (0.87 on average) were 58% off, and 86% had the right sign. So rev-vdW-DF2 missed our pass mark (0.2 eV and 25%, with differences under 50% off and 85% right in sign). RPBE met it. Trends between faces are barely tested. No measured case had a halogen, a precursor or a large ligand, or was on Mo or a silicide.", "In all 26 whole reactions that were checked against tabulated enthalpies (of metal halides, carbonyls and RuO₄), all four methods put the way from the gaseous precursor to the film too far uphill, by a mean 1.6 to 1.9 eV a molecule (47% to 57% of the mean size). Their spread doesn't show this error, and how it's shared among the steps is unknown.", "That check is of clean faces. Among spectators only two values were checked, water's binding among O on Ru and CO's barrier to burning among O on Rh (with 0.44 of a layer, against the measured 0.5), and the mean absolute error was 0.18 eV (20% of the mean size) in rev-vdW-DF2, 0.33 (37%) in r²SCAN+rVV10, 0.18 (21%) in optB88-vdW and 0.27 (30%) in RPBE. These are too few for a pass.", "A lower arrangement may exist. A fragment that is no step's reactant has seldom had such a start.", "Of 161 random states and tops on covered faces, a search twice as long from another seed found one lower by over 0.1 eV for 29 (18%), by 1.12 eV at most, and only a higher one for 25. It found one for 1 of the 2 that had none.", "In 14 random cases with no spin in the narrower cells, VASP's r²SCAN+rVV10 gave the saddles' heights over their two ends within 0.008 eV of this program's on average (1.0% of their mean size), and 0.04 eV at worst."], "outcome": "The top is a saddle that was converged on DFT's forces, with a negative curvature along its mode. DFT relaxations from its two sides gave the structures before and after it. Those could stop at 0.05 eV/Å, so either may be a shelf and no true minimum.", "top_above_the_reactants_eV": {"covered": {"rev-vdW-DF2": 0.42, "r²SCAN+rVV10": 0.46, "optB88-vdW": 0.51, "RPBE": 0.48, "range": "0.09 eV, 19% of their mean size (0.09 eV without RPBE)"}, "clean": {"rev-vdW-DF2": 0.41, "r²SCAN+rVV10": 0.45, "optB88-vdW": 0.49, "RPBE": 0.46}}, "top_above_the_free_molecule_eV": {"covered": {"rev-vdW-DF2": -3.83, "r²SCAN+rVV10": -4.51, "optB88-vdW": -3.88, "RPBE": 0.43, "range": "4.94 eV, 156% of their mean size (0.68 eV without RPBE)", "signs": "differ, but only by RPBE's"}, "clean": {"rev-vdW-DF2": -4.31, "r²SCAN+rVV10": -5.08, "optB88-vdW": -4.12, "RPBE": -0.32}}, "rise_of_the_top_from_the_clean_face_eV": {"rev-vdW-DF2": 0.48, "r²SCAN+rVV10": 0.56, "optB88-vdW": 0.24, "RPBE": 0.75, "range": "0.51 eV, 100% of their mean size (0.32 eV without RPBE)", "signs": "agree"}, "entrance": "PET-MAD pressed the molecule through the layer onto the slab and lifted it off in several ways, and DFT relaxed only the highest point of the lowest one or two, with the height of its centre held and springs that keep its bonds from stretching far, which can raise it. A point whose layer then moved by over 0.8 Å is passed over, so the easiest way in may be lower. It lay 4.5 Å from the slab, and at -0.22 eV against the free molecule in rev-vdW-DF2. So no clear barrier over the gas was seen, but the potential may hide one further in. The layer moved by up to 0.6 Å in that relaxation, so a point further in may lie higher.", "rates": {"about": "By transition-state theory, at kT/h over the highest in free energy of the top and the two sides, with no tunnelling, diffusion or count of equivalent paths. Where two fragments meet, a constant is per site, and is to be multiplied by both coverages. The adsorbate's atoms vibrate harmonically on a rigid slab, with imaginary modes and those under 50 cm⁻¹ raised to that, which understates the entropy of what is loosely bound. They leave out the layer's own vibrations and the entropy of its arrangements. The products apart have no energy here, so no rise to them is counted.", "°C": [200, 300, 400], "forward": {"rev-vdW-DF2_zero_point_change_to_the_top_eV": -0.13, "rev-vdW-DF2_prefactor_over_the_top_at_300_°C_per_s": "5.6e+12", "log10_rate_constant_per_s": {"rev-vdW-DF2": [9.6, 10.2, 10.6], "r²SCAN+rVV10": [9.2, 9.9, 10.3], "optB88-vdW": [8.6, 9.4, 10.0], "RPBE": [9.0, 9.7, 10.2], "range": [1.0, 0.8, 0.6], "range_without_RPBE": [1.0, 0.8, 0.6]}}, "from_the_gas": {"about": "Of an ideal gas that is trapped at every collision, and then either leaves or takes this step, on 15 sites a nm². It assumes a free way to where the path begins, which may be a ready hole in the layer, so the real chance may be orders of magnitude lower.", "collisions_per_site_and_s_at_10_Pa": [4500.0, 4100.0, 3700.0], "log10_chance_per_collision_if_the_way_in_is_free": {"rev-vdW-DF2": [0.0, 0.0, 0.0], "r²SCAN+rVV10": [0.0, 0.0, 0.0], "optB88-vdW": [0.0, 0.0, 0.0], "RPBE": [-15.8, -15.1, -14.7], "range": [15.8, 15.1, 14.7], "range_without_RPBE": [0.0, 0.0, 0.0]}}}, "in_rev-vdW-DF2": {"apart": {"Ru(Me-amd)2(CO)2*": "Ru to 2 Ru; N to 1 Ru (×3); N to 2 Ru; C to 1 Ru"}, "along_the_path": {"before": {"eV_against_the_top_on_the_structures_mesh": -0.43, "parting_C17–H18_Å": 1.12, "bonded": "Ru to 2 Ru; N to 1 Ru (×3); H to 1 Ru; N to 2 Ru; C to 1 Ru"}, "top": {"eV_against_the_top_on_the_structures_mesh": 0.0, "parting_C17–H18_Å": 1.45, "bonded": "Ru to 2 Ru; N to 1 Ru (×3); C to 1 Ru (×2); H to 1 Ru; N to 2 Ru"}, "after": {"eV_against_the_top_on_the_structures_mesh": -0.81, "parting_C17–H18_Å": 2.58, "bonded": "Ru to 2 Ru; N to 1 Ru (×3); C to 1 Ru (×2); H to 3 Ru; N to 2 Ru"}}, "at_the_top": {"bonds_to_the_slab_Å": {"Ru1–Ru(s)": [2.76, 2.79], "N6–Ru(s)": [2.14], "N12–Ru(s)": [2.17], "C17–Ru(s)": [2.27], "H18–Ru(s)": [1.66], "N21–Ru(s)": [2.12, 2.19], "N27–Ru(s)": [2.15], "C34–Ru(s)": [1.99]}, "own_bonds_Å": {"C2–N6": 1.47, "N6–C7": 1.32, "C7–C8": 1.51, "Ru1–N12": 2.21, "C7–N12": 1.4, "N12–C13": 1.48, "C17–N21": 1.46, "Ru1–C22": 2.14, "N21–C22": 1.42, "C22–C23": 1.51, "Ru1–N27": 2.16, "C22–N27": 1.39, "N27–C28": 1.47, "Ru1–C32": 1.85, "C32–O33": 1.17, "Ru1–C34": 2.06, "C34–O35": 1.21}, "bader_charge_e": -1.22, "bader_charges_e": {"Ru1": 0.71, "C2": 0.3, "N6": -1.08, "C7": 0.93, "C8": 0.01, "N12": -1.02, "C13": 0.3, "C17": 0.19, "N21": -0.98, "C22": 0.64, "C23": 0.03, "N27": -1.0, "C28": 0.32, "C32": 0.82, "O33": -1.16, "C34": 0.66, "O35": -1.14}, "work_function_eV": {"the_layer_alone": 3.5, "with_it": 3.44}, "wavenumbers_cm-1": "857i 55 59 72 88 99 106 116 128 148 150 174 184 200 201 207 219 224 231 240 243 265 278 280 301 318 321 350 355 392 392 400 410 424 443 456 482 501 512 529 532 541 544 546 601 659 780 797 854 922 938 989 995 1004 1009 1062 1077 1079 1083 1086 1090 1109 1115 1184 1206 1214 1261 1300 1347 1349 1360 1378 1384 1395 1398 1404 1414 1415 1417 1419 1434 1443 1445 1451 1496 1628 1876 1944 2858 2896 2896 2914 2924 2927 2933 2954 2966 2967 2983 2983 3000 3019 3023 3060 3087", "to_the_nearest_spectators_Å": ["H5–H(l) 2.21", "H20–H(l) 2.27"], "structure_Å": "Ru1 0.00 0.00 2.39; C2 -3.70 2.60 2.91; H3 -4.55 2.26 2.30; H4 -3.70 2.01 3.85; H5 -3.89 3.65 3.15; N6 -2.46 2.42 2.14; C7 -1.32 2.50 2.80; C8 -1.25 3.02 4.21; H9 -0.63 2.40 4.86; H10 -0.80 4.03 4.19; H11 -2.24 3.11 4.68; N12 -0.11 2.19 2.17; C13 1.07 2.83 2.78; H14 1.98 2.46 2.27; H15 1.18 2.60 3.85; H16 1.03 3.93 2.64; C17 -3.51 -0.63 2.13; H18 -4.52 0.23 1.55; H19 -3.25 0.15 2.86; H20 -4.19 -1.36 2.59; N21 -2.29 -1.28 1.66; C22 -1.34 -1.65 2.65; C23 -1.87 -2.18 3.96; H24 -2.30 -3.18 3.78; H25 -1.09 -2.25 4.72; H26 -2.66 -1.52 4.35; N27 -0.14 -2.13 2.12; C28 0.70 -2.99 2.96; H29 0.80 -2.60 3.99; H30 1.71 -3.03 2.52; H31 0.30 -4.02 2.98; C32 0.35 0.06 4.20; O33 0.61 0.09 5.35; C34 2.00 -0.22 1.93; O35 2.98 -0.38 2.60; Ru(s) -1.41 -0.18 -0.02; Ru(s) 1.42 -0.10 0.02; Ru(s) -2.70 2.27 0.02; Ru(s) -0.01 2.25 0.00; Ru(s) -4.08 -0.13 -0.01; Ru(s) -2.71 -2.45 -0.06; Ru(s) 0.01 -2.47 0.00; H(l) -4.03 5.68 2.27; H(l) -5.25 -3.34 2.23"}}, "run_times": ["a search for a fragment's layers with the learned potential PET-MAD (220 atoms): 5,787 s on 16 vCPUs (AMD EPYC).", "anneals by molecular dynamics, and relaxations with a learned potential, and not DFT (130 atoms): 128 s on one shared H100.", "relaxations with a learned potential, and not DFT (130 atoms): 2 s on one shared H100.", "rev-vdW-DF2 relaxation of a slab in our DFT code, 5 runs (130 atoms): 274 to 534 s each on 16 vCPUs (AMD EPYC).", "rev-vdW-DF2 single point on a slab in our DFT code, with a search for lower electronic states, 3 runs (130 atoms): 183 to 1,087 s each on 16 vCPUs (AMD EPYC, Intel Xeon).", "a search for a fragment's poses with the learned potential PET-MAD (135 atoms): 962 s on 16 vCPUs (AMD EPYC).", "a search for a step's saddles with the learned potential PET-MAD, 4 runs (135 to 165 atoms): 888 to 3,666 s each on 16 vCPUs (AMD EPYC, Intel Xeon).", "a search for a fragment's poses among spectators with the learned potential PET-MAD (165 atoms): 3,494 s on 16 vCPUs (Intel Xeon).", "rev-vdW-DF2 search for a saddle and its ends in our DFT code, with the learned potential PET-MAD choosing the steps, 2 runs (165 atoms): 1,868 to 4,646 s each on 16 vCPUs (Intel Xeon).", "r²SCAN+rVV10 single point on a slab in our DFT code, with a search for lower electronic states, 2 runs (130 to 165 atoms): 761 to 849 s each on 16 vCPUs (Intel Xeon).", "optB88-vdW single point on a slab in our DFT code, with a search for lower electronic states, 2 runs (130 to 165 atoms): 175 to 242 s each on 16 vCPUs (AMD EPYC).", "RPBE single point on a slab in our DFT code, with a search for lower electronic states, 2 runs (130 to 165 atoms): 148 to 199 s each on 16 vCPUs (AMD EPYC, Intel Xeon).", "a run of our DFT code that needed more memory (165 atoms): 787 s on 16 vCPUs (Intel Xeon).", "rev-vdW-DF2 single point on a slab in our DFT code, with a search for lower electronic states (165 atoms): 572 s on 32 vCPUs (Intel Xeon).", "rev-vdW-DF2 force constants of an adsorbate by finite differences in our DFT code, 6 runs (165 atoms): 1,412 to 3,014 s each on 16 vCPUs (AMD EPYC, Intel Xeon)."]}